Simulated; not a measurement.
{"formula": "RhIn3", "space_group": "P4_2/mnm", "property": "thermal expansion", "method": {"name": "the quasi-harmonic approximation to first order (Grüneisen's relation), by finite displacements in r²SCAN", "program": "The DFT code for the forces and stresses, with our own scripts for the phonons and their sums", "known_error": "In our test of r²SCAN on 24 metals, mostly elements, the mean coefficient near 300 K was typically 10% from the measured one, and nine in ten were within 27%, while along an axis r²SCAN and PBEsol differed by up to 7 × 10⁻⁶/K in seven metals, and by 17 in a layered one."}, "notes": ["The phonons are frozen waves at one special wavevector, in a supercell of 64 atoms, with the crystal pulled and pushed by up to 0.8%.", "The modes and the stiffness are kept as at 0 K, so above 300 K a real crystal's coefficient usually rises further than these do.", "The full quasi-harmonic approximation, which lets the crystal soften as it swells, is no surer than the first order. Here the full approximation takes each frequency as a straight line in the strain. In our test on seven cubic crystals, a fifth to a third of its rise over the first-order value came from that simplification.", "The listed modes are at the volume of 0 K, and their Grüneisen parameters are for pressure from all sides. A single mode's is less sure than a group's, above all at a low frequency.", "In a metal the axes are much less sure than their mean.", "Left out are defects, melting and other changes of phase, and any anharmonicity beyond the modes' shift with strain.", "A mean coefficient is over the directions, and at one temperature unless a range is named. The bulk moduli are Reuss's bound. Those at 0 and 300 K are the static lattice's at those temperatures' volumes, so they have only the softening that comes from swelling. The modes are grouped by frequency, and their Grüneisen parameters are weighted by heat capacity. Those, the thermal pressures and any compliances are at the volume of 0 K with zero-point motion, and the mean coefficient is the thermal pressure over three times the modulus there.", "Wavevectors q are in the reciprocal axes of the conventional cell."], "caution": "The crystal's structure or ground state is in some doubt; see the notes after the results.", "structure": {"cell": {"a": 7.027, "c": 7.189}, "sites": [["Rh", "4f", 0.1561, 0.1561, 0], ["In", "4c", 0, 0.5, 0], ["In", "8j", 0.3485, 0.3485, 0.2579]], "relaxed_in": "r²SCAN", "starting_structure": "a calculated one from the Materials Project"}, "values": {"mean_linear_expansion_at_300_K_1e-6_per_K": 9.7, "expansion_by_axis_at_300_K_1e-6_per_K": {"a": 10.5, "b": 10.5, "c": 8.0}, "thermal_pressure_by_axis_at_300_K_MPa_per_K": {"a": 2.8, "b": 2.8, "c": 2.1}, "compliances_at_0_K_per_TPa": {"S11 + S12": 6.67, "S13": -3.67, "S33": 13.2}, "mean_linear_expansion_by_temperature_1e-6_per_K": {"100 K": 6.9, "200 K": 9.1, "300 K": 9.7, "400 K": 9.9, "500 K": 10.0, "700 K": 10.2, "1000 K": 10.4, "1300 K": 10.5}, "mean_linear_expansion_from_300_to_1000_K_1e-6_per_K": 10.1, "fully_quasi_harmonic_expansion_at_300_K_1e-6_per_K": 10.3, "electrons_part_of_expansion_1e-6_per_K": 0.1, "mean_gruneisen_parameter_at_300_K": 1.35, "mean_frequency_by_third_of_the_modes_cm-1": {"lowest": 52, "middle": 104, "highest": 188}, "gruneisen_parameter_by_third_of_the_modes": {"lowest": 0.2, "middle": 1.7, "highest": 2.1}, "part_of_mean_expansion_by_third_of_the_modes_1e-6_per_K": {"lowest": 0.6, "middle": 4.1, "highest": 4.9}, "thermal_pressure_at_300_K_MPa_per_K": 2.4, "zero_point_swelling_percent_of_volume": 0.32, "volume_at_300_K_Å3_per_atom": 22.4, "density_at_300_K_g_per_cm3": 8.29, "static_bulk_modulus_GPa": 86, "bulk_modulus_at_0_K_GPa": 84, "bulk_modulus_at_300_K_GPa": 82, "heat_capacity_at_constant_pressure_at_300_K_J_per_K_mol_atoms": 24.6, "specific_heat_at_300_K_J_per_g_K": 0.22, "electrons_part_of_heat_capacity_J_per_K_mol_atoms": 0.2, "calculated_wavevectors": [{"at": "q = (1/4, 1/4, 1/4)", "modes_as_cm-1_and_gruneisen_parameter": [[24, -2.2], [30, -3.2], [30, -2.9], [36, 0.1], [37, -0.8], [40, 0.9], [44, 0.8], [48, 1.3], [55, 1.5], [61, 1.1], [63, 1.3], [65, 0.9], [72, 1.3], [76, 1.3], [78, 1.1], [81, 1.4], [82, 2.1], [88, 1.5], [88, 1.2], [92, 1.4], [92, 1.2], [94, 1.6], [99, 1.6], [101, 1.7], [102, 1.5], [109, 1.7], [111, 1.5], [115, 2.0], [120, 2.2], [122, 1.8], [125, 2.3], [134, 1.6], [135, 2.0], [145, 2.4], [151, 2.2], [164, 2.0], [166, 2.0], [174, 2.37], [181, 2.42], [188, 2.26], [190, 2.04], [198, 2.55], [205, 2.29], [212, 2.11], [217, 1.59], [218, 2.36], [227, 2.1], [229, 1.53]]}]}, "ground_state": {"method": "r²SCAN", "program": "dft", "energy_above_hull_meV_per_atom": 0, "magnetic_order": "none"}, "notes_on_the_results": {"notes": ["As a check, a set that samples the zone more coarsely (one special wavevector, in a supercell of 32 atoms) gives a mean coefficient of 9.4 × 10⁻⁶/K and a mean Grüneisen parameter of 1.32, both at 300 K. Along an axis the two sets' coefficients differ by up to 1.8 × 10⁻⁶/K. Both sets were chosen by the learned potentials PET-OMAD and PET-MAD, which give 10.7 and 9.1 × 10⁻⁶/K for the mean coefficient at 300 K, on structures that the potentials relaxed and DFT didn't.", "In the coarser set of wavevectors, the Grüneisen parameters of the groups of modes differ by up to 0.07, and their mean frequencies by up to 3%.", "Modes with a negative Grüneisen parameter cancel 13% of what the rest adds to the mean coefficient. In the coarser set that share is 15%.", "In DFT the crystal has no imaginary mode at the wavevectors that were calculated for these numbers, near the volume that zero-point motion gives it. The electrons are smeared by 0.25 eV, which can hide an instability that comes from states near the Fermi level. The crystal is stable throughout the zone in the learned potentials PET-OMAD, PET-MAD and PET-OMat, on structures that the potentials relaxed and DFT didn't.", "A separate calculation of its harmonic spectrum, by frozen waves, found no imaginary mode at its own wavevectors.", "The remaining notes are on the crystal's structure and ground state.", "Learned potentials relaxed some other structures of this formula and put them higher, and DFT didn't calculate them, so one may still be lower."]}, "run_times": {"this_property": ["The learned potential PET-OMAD, relaxation, and quasi-harmonic phonons in supercells (16-atom unit cell): 1.7 min on 4 vCPUs (Intel Xeon).", "The learned potential PET-MAD, relaxation, and quasi-harmonic phonons in supercells (16-atom unit cell): 2.9 min on 4 vCPUs (Intel Xeon).", "The learned potential PET-OMat, relaxation, and quasi-harmonic phonons in supercells (16-atom unit cell): 1.8 min on 4 vCPUs (Intel Xeon).", "r²SCAN single point, 16 runs (16 atoms, 108 k-points): 29 to 42 s each on 4 vCPUs (Intel Xeon), summing to 9.4 min.", "r²SCAN single point, 80 runs: from 51 s (32 atoms, 48 k-points) to 6.5 min (64 atoms, 24 k-points) on 16 vCPUs (Intel Xeon), summing to 3.7 h.", "Together these used 61 vCPU-hours."]}}